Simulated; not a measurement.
{"formula": "Ag3PSe4", "space_group": "Pmn2_1", "property": "Seebeck coefficient against doping and temperature", "of": {"carriers": "holes"}, "method": {"name": "Boltzmann equation at a constant relaxation time, on r²SCAN's bands with spin–orbit coupling", "program": "The DFT code and BoltzTraP2 26.3.1", "known_error": "In our tests on 18 doped crystals with gaps under 1 eV in r²SCAN, it missed 76 measured coefficients by 24 μV/K in the median, and nine in ten by under 100."}, "notes": ["BoltzTraP2 interpolated the bands from 171 k-points that symmetry leaves distinct, and misses further points near the edges by about 2 meV.", "Each mass is that of one parabolic band with as many holes and the same conductivity or Seebeck coefficient. Those are of the holes alone, and count the undoped crystal's own among them.", "The values without an axis are for grains of all orientations side by side.", "While one sign of carrier conducts, the coefficient depends on how the relaxation time changes with energy, and not on its length. The second set of values has scattering in proportion to the density of states, which in doped crystals missed measurements by more, nearly always falling short, and sometimes had the wrong sign.", "The highest power factor is sought among the dopings of 10¹⁷ to 10²¹ per cm³ that give the coefficient the carriers' own sign, and leave the Fermi level within 0.5 eV of the gap.", "Doping only moves the Fermi level in the static crystal's bands, which is crude at 10²¹ per cm³. Phonon drag and polarons are left out, and whether the crystal can be so doped or so heated isn't calculated.", "The remaining notes are on the crystal's structure and ground state.", "r²SCAN puts Cu's and Ag's filled d levels too high, so such a compound's gap is typically 0.6 to 1.1 eV too narrow, and can close."], "caution": "Some of these results are doubtful; see the notes after them.", "values": {"net_doping_per_cm3": [1e+18, 1e+19, 1e+20, 1e+21], "seebeck_coefficient_microvolt_per_K": {"300 K": [606, 408, 218, 73], "600 K": [693, 497, 301, 119], "900 K": [94, 522, 340, 147]}, "seebeck_coefficient_with_scattering_by_density_of_states_microvolt_per_K": {"300 K": [544, 347, 161, 42], "600 K": [538, 441, 248, 81], "900 K": [-496, 71, 289, 111]}, "seebeck_coefficient_by_axis_microvolt_per_K": {"a": {"300 K": [608, 410, 220, 72], "600 K": [693, 497, 300, 117], "900 K": [240, 525, 338, 144]}, "b": {"300 K": [613, 416, 228, 106], "600 K": [715, 526, 331, 149], "900 K": [-284, 509, 367, 170]}, "c": {"300 K": [599, 401, 211, 63], "600 K": [684, 488, 293, 113], "900 K": [96, 517, 336, 146]}}, "conductivity_over_relaxation_time_1e18_per_ohm_m_s": {"300 K": [0.024, 0.24, 2.3, 19], "600 K": [0.02, 0.2, 2.0, 17], "900 K": [0.037, 0.17, 1.6, 14]}, "conductivity_over_relaxation_time_by_axis_1e18_per_ohm_m_s": {"a": {"300 K": [0.047, 0.47, 4.6, 37], "600 K": [0.039, 0.39, 3.8, 33], "900 K": [0.059, 0.33, 3.2, 28]}, "b": {"300 K": [0.005, 0.05, 0.49, 4.8], "600 K": [0.0049, 0.049, 0.48, 4.9], "900 K": [0.023, 0.049, 0.46, 4.5]}, "c": {"300 K": [0.021, 0.21, 2.0, 15], "600 K": [0.016, 0.16, 1.6, 13], "900 K": [0.029, 0.13, 1.3, 11]}}, "undoped_seebeck_coefficient_microvolt_per_K": {"600 K": -493, "900 K": -341}, "undoped_seebeck_coefficient_with_scattering_by_density_of_states_microvolt_per_K": {"600 K": -672, "900 K": -436}, "undoped_seebeck_coefficient_by_axis_microvolt_per_K": {"a": {"600 K": -367, "900 K": -265}, "b": {"600 K": -673, "900 K": -462}, "c": {"600 K": -495, "900 K": -328}}, "undoped_conductivity_over_relaxation_time_1e18_per_ohm_m_s": {"600 K": 0.0021, "900 K": 0.054}, "undoped_conductivity_over_relaxation_time_by_axis_1e18_per_ohm_m_s": {"a": {"600 K": 0.0027, "900 K": 0.071}, "b": {"600 K": 0.0019, "900 K": 0.049}, "c": {"600 K": 0.0018, "900 K": 0.042}}, "undoped_carriers_of_each_sign_per_cm3": {"600 K": 1.4e+16, "900 K": 4.3e+17}, "fermi_level_below_the_valence_band_top_eV": {"300 K": [-0.12, -0.06, 0.01, 0.13], "600 K": [-0.3, -0.18, -0.05, 0.11], "900 K": [-0.49, -0.32, -0.14, 0.07]}, "conductivity_mass_in_electron_masses": {"300 K": [1.2, 1.2, 1.2, 1.5], "600 K": [1.4, 1.4, 1.4, 1.7], "900 K": [1.7, 1.7, 1.7, 2.0]}, "seebeck_mass_in_electron_masses": {"300 K": [2.4, 2.4, 2.4, 2.5], "600 K": [2.4, 2.4, 2.4, 2.2], "900 K": [2.2, 2.2, 2.2, 2.0]}, "highest_power_factor_over_relaxation_time_1e10_W_per_m_K2_s": {"300 K": 13, "600 K": 27, "900 K": 33}, "doping_at_that_power_factor_per_cm3": {"300 K": 3e+20, "600 K": 5e+20, "900 K": 7e+20}, "seebeck_coefficient_at_that_power_factor_microvolt_per_K": {"300 K": 139, "600 K": 168, "900 K": 182}, "gap_of_these_bands_eV": 0.83}, "structure": {"cell": {"a": 7.959, "b": 7.343, "c": 6.674}, "sites": [["Ag", "2a", 0, 0.1622, 0], ["Ag", "4b", 0.2045, 0.2793, 0.3778], ["P", "2a", 0, 0.7984, 0.4077], ["Se", "2a", 0, 0.0645, 0.5694], ["Se", "2a", 0, 0.8105, 0.0744], ["Se", "4b", 0.2252, 0.6372, 0.5032]], "relaxed_in": "r²SCAN", "starting_structure": "a calculated one from the Materials Project"}, "ground_state": {"method": "r²SCAN", "program": "dft", "energy_above_hull_meV_per_atom": 2, "magnetic_order": "none"}, "notes_on_the_results": {"notes": ["The undoped crystal's own electrons and holes change the coefficient by 10 μV/K or more up to 10¹⁹ per cm³ at 900 K, and the second set's often at heavier doping and lower temperature too. Those values hang on the gap, and on giving electrons and holes the same relaxation time. r²SCAN usually makes a gap too narrow. HSE06 gives these bands a gap of 1.40 eV.", "The bands have a gap of 0.83 eV, against a gap of 0.84 eV without spin–orbit coupling.", "Within 0.3 eV of their top, the valence bands have maxima at a point near k = (0, 0.08, 0.37) (2 valleys, with one spin), at a point near k = (0, 0, 0.37) (2 valleys, with one spin) and at the zone-boundary point k = (0, 0, 0.5) (one valley, with one spin, 0.05 eV lower). Here k is in the reciprocal axes of the conventional cell. Valleys with a barrier of under 15 meV between them count as one. Where the coupling parts the spins, a valley that is named for a point may lie beside it.", "The undoped values hang on the gap, and the coefficient above all on the assumption that electrons and holes have the same relaxation time. At 600 K they hold only for a perfect crystal, since a real one's defects can outnumber so few carriers. At 300 K the gap is too wide for the sums to give them.", "The remaining notes are on the crystal's structure and ground state.", "The crystal's relaxation moved far from the starting structure."]}, "run_times": {"this_property": ["r²SCAN+SOC single point with band energies, 3 runs (16 atoms, 48 k-points): from 62 s (bands at 30 k-points) to 2.1 min (bands at 93 k-points) on 16 vCPUs (AMD EPYC), summing to 4.8 min.", "BoltzTraP2, band interpolation and Boltzmann transport (16 atoms, 22 bands, 171 irreducible k-points): 5 s on 4 vCPUs (Intel Xeon).", "BoltzTraP2, band interpolation and search for valleys (16 atoms, 22 bands, 171 irreducible k-points): 2 s on 4 vCPUs (Intel Xeon).", "Together these used 77 vCPU-minutes."]}}